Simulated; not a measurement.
{"formula": "ThCo9Si2", "space_group": "I4_1/amd", "property": "electric field gradients and quadrupole couplings", "method": {"name": "r²SCAN", "program": "dft", "known_error": "In our tests on 74 crystals, none a known magnet or with a U, 83 quadrupole couplings lay typically 10% from the measured ones, but small ones can be far off, and in four salts with nearly degenerate d orbitals Fe's Mössbauer splittings were mostly 1.6 to 3 times too large."}, "notes": ["The gradients are for atoms at rest. Vzz is the tensor's principal value of largest size. A coupling is the size of eQVzz/h, for the isotope's tabulated quadrupole moment Q (Stone, IAEA, INDC(NDS)-0833, 2021). A site's number counts its element's sites in the structure's order.", "Spin–orbit coupling is left out, which can move the gradients at and beside Th. In our tests it moved some heavy elements' by next to nothing, and Bi's in Bi₂Se₃ by over half.", "We haven't compared a gradient at Th with measurement, so the known error doesn't cover it.", "The gradients are those of the magnetic state, whose order, uneven filling of the orbitals or slight distortion can give a site a gradient or an asymmetry that the structure's symmetry forbids. Where it makes a site's atoms differ, the largest is given. An NQR line leaves out the hyperfine field of that order, which would split it.", "The remaining notes are on the crystal's structure and ground state.", "r²SCAN puts the magnetic metals Cr, Fe and Co too low in energy beside many of their compounds, so one that has been made can seem unstable, most of all where that element is among its competing phases.", "r²SCAN can give a metal moments that are too large, or that the real one lacks, and can choose the wrong order."], "caution": "Some of these results are doubtful; see the notes after them.", "structure": {"origin_choice": 2, "cell": {"a": 9.567, "c": 6.58}, "sites": [["Th", "4a", 0, 0.75, 0.125], ["Co", "4b", 0, 0.25, 0.375], ["Co", "32i", 0.1225, 0.0406, 0.1944], ["Si", "8d", 0, 0, 0.5]], "relaxed_in": "r²SCAN", "starting_structure": "a calculated one from the Materials Project"}, "values": {"sites": {"Th": {"Vzz_1e21_V_per_m2": 1.12, "asymmetry": 0.0, "isotope": "229Th", "quadrupole_coupling_size_MHz": 84.1, "highest_NQR_line_MHz": 25.2}, "Co1": {"Vzz_1e21_V_per_m2": 6.61, "asymmetry": 0.0, "Vzz_axis": "along c", "isotope": "59Co", "quadrupole_coupling_size_MHz": 67.2, "highest_NQR_line_MHz": 14.4}, "Co2": {"Vzz_1e21_V_per_m2": 3.3, "asymmetry": 0.72, "Vzz_axis": "at 49° to its shortest bond (to Co)", "isotope": "59Co", "quadrupole_coupling_size_MHz": 33.5, "highest_NQR_line_MHz": 6.78}, "Si": {"Vzz_1e21_V_per_m2": 2.11, "asymmetry": 0.61}}}, "ground_state": {"method": "r²SCAN", "program": "dft", "energy_above_hull_meV_per_atom": 82, "magnetic_order": "ferromagnetic"}, "notes_on_the_results": {"notes": ["By Löwdin's projections, Co1's d orbitals hold 7.78 electrons, and dxy + dx²−y² − (dxz + dyz)/2 − dz² is +0.16, with z along the axis of Vzz; Co2's d orbitals hold 7.81 electrons, and dxy + dx²−y² − (dxz + dyz)/2 − dz² is +0.09, with z along the axis of Vzz. These counts move charge from anions to cations, so they compare only between sites with like neighbours, and to about 0.03 electron. A positive imbalance makes Vzz more positive, but uneven p orbitals, which aren't counted, often outweigh it.", "At Th and Si, a coarser mesh of k-points may change the gradient by up to a quarter, or by 0.04 × 10²¹ V/m² where it is small."]}, "run_times": {"this_property": ["r²SCAN single point with electric field gradients, with its SCF unconverged, 4 runs (24 atoms, spin-polarised): from 4.0 min (320 k-points) to 16 min (640 k-points) on 16 vCPUs (AMD EPYC), summing to 35 min.", "r²SCAN single point with electric field gradients, 2 runs (24 atoms, spin-polarised): 3.4 min (320 k-points) and 10 min (640 k-points) on 32 vCPUs.", "r²SCAN single point, with its SCF unconverged (24 atoms, 320 k-points, spin-polarised): 4.5 min on 16 vCPUs (AMD EPYC).", "r²SCAN single point (24 atoms, 320 k-points, spin-polarised): 4.3 min on 32 vCPUs (AMD EPYC).", "Together these used 20 vCPU-hours."]}}